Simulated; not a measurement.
{"subject": "Segregation of As to the coincidence interface of Cu(111) with β-Si3N4(0001)", "series": ["Guests at the coincidence interface of Cu(111) with β-Si3N4(0001), in which the guest changes", "As at the interfaces of Cu (fcc), in which the other material or the faces that meet changes"], "method": "Plane-wave PAW r²SCAN, at a cutoff of 510 eV, with no spin–orbit coupling, zero-point energy or entropy. The periodic cell has 116 sites and one guest for every 0.50 nm² of the interface, 7.6 Å from its images. Its size is fixed, and its second interface, whose atoms are held, is 14.0 Å away across the Cu. The learned potential PET-MAD proposed forms at the interface from 20 starts. r²SCAN relaxed 6 of those forms, mostly the likeliest to be lowest. The perfect crystal, in a cell of 108 sites, was searched likewise. The starts had the guest both on sites and in holes, and an atom that it replaces goes to the perfect crystal. A guest beside a vacancy wasn't tried, and a large one may lie lower there. Nor was it tried on the sites of the Si3N4 or inside that, where it may lie lower. Relaxations ran to 0.015 eV/Å, looser than the program's default, on 6 k-points with a Gaussian smearing of 0.25 eV. Each energy is a single point on 42 k-points, at a smearing of 0.15 eV, with a search for lower electronic states, extrapolated to no smearing. In those the program solves a few k-points and interpolates to the rest, which isn't its default, and the search's trials take a coarser mesh. The other cells' meshes are about as dense. The other methods are such single points on r²SCAN's lowest structures, scaled to their own volume of Cu: PBEsol (480 eV, lengths × 0.9964) and RPBE (480 eV, lengths × 1.0269). Neighbours are an element's atoms up to 1.25 times as far as its nearest. A segregation energy is a form's energy less that of the guest's lowest form in the perfect crystal, so a negative one means that the interface binds it. Whether the guest would dissolve or precipitate isn't tested.", "known_errors": "In our tests on 6 cases at interfaces, twice the area moved the lowest segregation energy by 0.04 eV on average (8% of the mean size, and at most 0.11 eV), and the change in the work of separation by 0.07 eV on average (8% of the mean size, and at most 0.18 eV). Harder searches on other potentials found a form over 0.05 eV lower, in the bulk or at the interface, in none of 20 random cases, and on the faces in 4 of 20. None of those tests had a compound wire or SiO2. ", "lab_check": "Too few measurements could be compared to pass or fail our segregation energies at interfaces. Against the only one, a loosely measured enthalpy at Al's interface with Al₂O₃, r²SCAN bound the guest too weakly, by 57% of the measured size.", "clean_interface": {"method": "r²SCAN", "surface_cells_of_wire_and_partner": [9, 1], "angle_between_their_shortest_lattice_vectors_deg": 0.0, "wire_strain_percent": 0, "partner_principal_strains_percent": [-0.3, -0.3], "wire_thickness_A": 14.0, "partner_thickness_A": 11.8, "wire_atoms_in_a_full_layer": 9, "wire_atoms_added_at_the_interface": -3, "wires_outer_layers": [{"atoms": 6, "spacing_from_the_partners_first_layer_A": 1.36}], "pairs_across_the_interface": {"Cu-N": {"shortest_A": 2.0, "within_2.44_A": {"pairs_per_nm2": 12.0, "mean_A": 2.01}}, "Cu-Si": {"shortest_A": 2.43, "within_2.92_A": {"pairs_per_nm2": 12.0, "mean_A": 2.51}}}, "work_of_separation_J_m2": 2.74, "parted_face": "The faces keep the interface's own arrangement or number of atoms, so they aren't both perfect.", "work_of_adhesion_against_a_perfect_face_J_m2": 2.17, "work_of_parting_one_layer_within_the_wire_J_m2": 2.68, "found_by": "learned potentials' searches over translations and the number of the wire's atoms, with the lowest forms relaxed in r²SCAN. The orientation and termination were chosen, and the interface was kept sharp."}, "in_the_perfect_crystal": [{"form": "in place of Cu", "r²SCAN": {"site_without_the_guest": {"neighbours": "12 Cu at a mean 2.53 Å", "Voronoi_volume_A3": 11.4}, "guest_to_neighbours_A": {"Cu": [2.57, 2.57, 2.57, 2.57, 2.57, 2.57, 2.57, 2.57, 2.57, 2.57, 2.57, 2.57]}, "guest_Voronoi_volume_A3": 12.0, "largest_move_of_the_host_A": 0.04, "guest_Bader_charge_e": -0.37, "guest_Hirshfeld_moment_muB": 0.0}, "PBEsol": {"guest_Hirshfeld_moment_muB": 0.0}, "RPBE": {"guest_Hirshfeld_moment_muB": 0.0}}], "at_the_interface": [{"form": "in place of Cu, 2.8 Å from the plane (the roomiest site)", "such_places_per_nm2": 6.02, "r²SCAN": {"site_without_the_guest": {"neighbours": "10 Cu at a mean 2.51 Å", "Voronoi_volume_A3": 13.0}, "guest_to_neighbours_A": {"Cu": [2.49, 2.51, 2.52, 2.52, 2.52, 2.54, 2.55, 2.56, 2.6, 2.62]}, "guest_Voronoi_volume_A3": 13.4, "largest_move_of_the_host_A": 0.11, "guest_Bader_charge_e": -0.38, "guest_Hirshfeld_moment_muB": 0.0, "segregation_energy_eV": -0.56}, "PBEsol": {"guest_Hirshfeld_moment_muB": 0.0}, "RPBE": {"guest_Hirshfeld_moment_muB": 0.0}}, {"form": "in place of Cu, 2.7 Å from the plane", "such_places_per_nm2": 6.02, "r²SCAN": {"site_without_the_guest": {"neighbours": "11 Cu at a mean 2.53 Å", "Voronoi_volume_A3": 12.3}, "guest_to_neighbours_A": {"Cu": [2.41, 2.51, 2.52, 2.54, 2.57, 2.6, 2.61, 2.61, 2.62, 2.64, 2.65]}, "guest_Voronoi_volume_A3": 12.8, "largest_move_of_the_host_A": 0.09, "guest_Bader_charge_e": -0.36, "guest_Hirshfeld_moment_muB": 0.0, "segregation_energy_eV": -0.14}}, {"form": "in place of Cu, 2.7 Å from the plane (the tightest site)", "such_places_per_nm2": 6.02, "r²SCAN": {"site_without_the_guest": {"neighbours": "12 Cu at a mean 2.53 Å", "Voronoi_volume_A3": 11.4}, "guest_to_neighbours_A": {"Cu": [2.5, 2.51, 2.53, 2.55, 2.56, 2.56, 2.57, 2.59, 2.59, 2.6, 2.6, 2.64]}, "guest_Voronoi_volume_A3": 12.0, "largest_move_of_the_host_A": 0.09, "guest_Bader_charge_e": -0.42, "guest_Hirshfeld_moment_muB": 0.0, "segregation_energy_eV": -0.08}}, {"form": "in place of Cu, 0.7 Å from the plane", "such_places_per_nm2": 6.02, "r²SCAN": {"site_without_the_guest": {"neighbours": "1 N at a mean 2.00 Å, 7 Cu at a mean 2.52 Å and 2 Si at a mean 2.69 Å", "Voronoi_volume_A3": 12.2}, "guest_to_neighbours_A": {"N": [2.08], "Cu": [2.43, 2.45, 2.5, 2.6, 2.65, 2.66, 2.68], "Si": [2.45]}, "guest_Voronoi_volume_A3": 12.8, "largest_move_of_the_host_A": 0.19, "guest_Bader_charge_e": -0.19, "guest_Hirshfeld_moment_muB": 0.0, "segregation_energy_eV": 0.16}}, {"form": "in place of Cu, 0.7 Å from the plane", "such_places_per_nm2": 6.02, "r²SCAN": {"site_without_the_guest": {"neighbours": "1 N at a mean 2.01 Å, 7 Cu at a mean 2.57 Å and 3 Si at a mean 2.94 Å", "Voronoi_volume_A3": 12.8}, "guest_to_neighbours_A": {"N": [2.1], "Cu": [2.41, 2.47, 2.49, 2.58, 2.61, 2.64, 2.72], "Si": [2.81, 3.17, 3.24, 3.49]}, "guest_Voronoi_volume_A3": 13.3, "largest_move_of_the_host_A": 0.17, "guest_Bader_charge_e": 0.02, "guest_Hirshfeld_moment_muB": 0.0, "segregation_energy_eV": 0.29}}, {"form": "interstitial, 1.3 Å from the plane", "such_places_per_nm2": 6.02, "r²SCAN": {"nearest_site_of_the_clean_cell_A": 1.86, "guest_to_neighbours_A": {"Cu": [2.24, 2.27, 2.37, 2.37, 2.39, 2.78], "Si": [2.28], "N": [2.87, 2.92, 3.48]}, "guest_Voronoi_volume_A3": 12.3, "largest_move_of_the_host_A": 0.45, "guest_Bader_charge_e": -0.73, "guest_Hirshfeld_moment_muB": 0.0, "segregation_energy_eV": 0.61}}], "lowest_form": {"segregation_energy_eV": {"r²SCAN": -0.56, "PBEsol": -0.5, "RPBE": -0.48}, "agreement": "The methods agree on the sign. In r²SCAN, PBEsol and RPBE the interface binds the guest. They span 0.08 eV, or 14% of the largest."}, "cohesion": {"method": "The cell is parted between its two materials by 13 Å of vacuum, with a dipole correction, and relaxed. The change in the work of separation is the guest's energy on the faces less that in its lowest form at the interface (Rice and Wang's measure), so a positive one strengthens it and a negative one embrittles it. This is ideal brittle parting, with no plasticity, and it matters only as far as the guest gathers there. r²SCAN relaxed 5 of the potential's forms on the faces. Some places that would also draw an added Cu atom out of the perfect crystal aren't counted for an added guest. The two materials stay joined at the cell's second interface.", "lab_check": "This sort missed its lab check, of the sign of a guest's effect on adhesion. With the guest in the lowest form that counted on either face, r²SCAN (in some cases r²SCAN+rVV10) had the right sign in 12 of 13 cases where it lowers a measured adhesion, and in 6 of 11 where it raises one (3 of 11 before we found values on oxides' faces unsound, and stopped counting them). With the guest kept on the wire's face those were 9 of 13 and 9 of 11. Most of the measurements are loose, and a bare face can be far more reactive than a real one.", "doubts": ["Some of these results are doubtful; see the notes after them."], "with_the_guest_on_the_face_of_the_wire": {"form": "in place of Cu, in the outermost plane of the face of Cu", "r²SCAN": {"site_without_the_guest": {"neighbours": "7 Cu at a mean 2.49 Å"}, "guest_to_neighbours_A": {"Cu": [2.52, 2.52, 2.52, 2.53, 2.53, 2.53, 2.63]}, "largest_move_of_the_host_A": 0.08, "guest_Bader_charge_e": -0.48, "guest_Hirshfeld_moment_muB": 0.0, "change_in_work_function_eV": 0.16, "segregation_energy_eV": -1.67}, "PBEsol": {"guest_Hirshfeld_moment_muB": 0.0}, "RPBE": {"guest_Hirshfeld_moment_muB": 0.0}, "change_in_work_of_separation_eV_per_guest": {"r²SCAN": -1.11, "PBEsol": -1.01, "RPBE": -0.79}}, "with_the_guest_on_the_face_of_the_other_material": {"form": "added, 1.1 Å beyond the outermost plane of the face of Si3N4", "r²SCAN": {"guest_to_neighbours_A": {"N": [1.89], "Si": [2.46, 3.0]}, "largest_move_of_the_host_A": 0.76, "guest_Bader_charge_e": 0.29, "guest_Hirshfeld_moment_muB": 0.66, "change_in_work_function_eV": -0.42}, "PBEsol": {"guest_Hirshfeld_moment_muB": 0.61}, "RPBE": {"guest_Hirshfeld_moment_muB": 0.65}}, "notes_on_the_results": {"doubts": ["The clean Cu parts more easily within itself, so this isn't where the joint would break, and its own atoms may also gain by staying on the other face.", "So its faces are metastable, and the value of a guest that disturbs them is unsure by up to about 0.7 eV.", "The bare Si3N4 is rough and soft. "]}}, "structure": {"about": "The lowest form at the interface, relaxed in r²SCAN, in Å, from the guest outwards. The interface is normal to z.", "cell": [[7.585, 0.0, 0.0], [-3.792, 6.569, 0.0], [0.0, 0.0, 25.863]], "atoms": "As 0.00 0.00 0.00; Cu -1.24 2.16 0.00; Cu -2.51 -0.03 0.00; Cu 0.03 -1.49 -2.02; Cu 1.31 0.70 -2.04; Cu 1.30 2.15 0.08; Cu -1.26 0.71 -2.09; Cu 1.23 -0.76 2.09; Cu -1.25 -2.24 0.10; Cu 1.32 -2.25 0.06; Cu 2.62 -0.06 0.06; Cu 0.04 2.89 -2.04; Cu -2.52 -1.52 -2.03; Cu -0.02 -2.89 2.12; N -1.20 0.65 3.32; Cu 2.56 -1.51 -2.06; Cu 2.74 1.40 2.10; Si -0.94 -1.09 3.46; N 1.50 0.66 3.49; Si 0.15 1.76 3.45; Cu -3.75 2.15 0.06; Cu -2.51 2.89 -2.03; Cu -3.77 0.70 -2.04; Cu 0.03 1.41 -4.11; Cu -1.24 -0.77 -4.10; Cu 1.28 -0.77 -4.11; Cu 3.80 -2.24 0.05; Cu 3.93 -0.76 2.09; Cu 2.57 -3.06 2.09; Si -2.83 1.27 3.46; N -2.57 -1.68 3.50; Cu -2.50 1.42 -4.11; Cu 2.55 1.42 -4.09; Cu 0.02 -2.95 -4.07; N -0.19 -1.56 4.97; N -2.56 2.98 3.51; Si 2.36 0.18 4.91; N 0.19 2.65 4.96; Cu 3.83 -0.76 -4.11; Cu 2.56 -2.97 -4.11; N 2.57 -1.54 4.84; Si 1.20 -2.59 4.92; Cu -5.03 2.89 -2.01; Cu 0.01 -0.05 -6.19; N -3.64 0.86 4.96; Cu 5.03 -3.11 2.10; N -1.22 0.65 6.36; Si -1.02 -1.06 6.40; N 1.57 0.66 6.39; Si 0.17 1.68 6.40; Cu 1.29 2.14 -6.14; Cu -1.22 -2.24 -6.14; Cu -1.23 2.12 -6.19; Cu 2.56 -0.04 -6.16; Cu -2.48 -0.04 -6.19; Cu 1.29 -2.25 -6.16; Si 4.17 -2.20 4.92; Si -2.80 1.34 6.40; N -2.60 -1.76 6.39; Cu 5.09 -2.96 -4.09; Cu -3.75 2.13 -6.13; N -2.62 3.06 6.40; Cu 3.83 -2.24 -6.15; N -0.22 -1.55 7.86; Si 2.38 0.18 7.84; N 0.19 2.62 7.85; Cu 1.27 0.69 -8.20; Si 1.19 -2.57 7.85; Cu 0.04 -1.51 -8.22; N 2.57 -1.54 7.83; Cu -1.22 0.67 -8.50; Cu -2.44 -1.51 -8.20; Cu 0.03 2.85 -8.22; N -3.63 0.89 7.85; Cu 2.57 -1.52 -8.18; Cu -2.49 2.81 -8.20; Cu -3.74 0.66 -8.22; Si 4.16 -2.22 7.84; N -1.22 0.66 9.31; Si -1.02 -1.06 9.31; N 1.57 0.67 9.30; Si 0.17 1.69 9.31; N -2.60 -1.77 9.30; Si -2.80 1.34 9.31; Cu -5.01 2.85 -8.16; N -2.63 3.06 9.30; Cu 1.30 -0.69 -10.19; Cu 2.52 1.41 -10.17; Cu 0.05 -3.05 -10.17; Cu -1.15 -0.87 -10.55; Cu 0.07 1.48 -10.55; N -0.22 -1.54 10.76; Cu 2.47 -3.05 -10.19; Cu -2.58 1.37 -10.55; Cu 3.94 -0.86 -10.19; Si 2.38 0.18 10.75; N 0.18 2.63 10.76; Si 1.18 -2.56 10.75; N 2.57 -1.53 10.77; N -3.63 0.89 10.76; Si 4.16 -2.22 10.75; Cu 5.15 -2.96 -10.17; N -0.20 -1.55 -12.19; N 1.55 0.67 12.19; Si -1.01 -1.05 12.24; N -1.22 0.66 12.28; Si 0.16 1.69 12.24; Si 2.38 0.22 -12.23; N 0.18 2.64 -12.19; Si 1.15 -2.58 -12.23; N -2.59 -1.75 12.19; N 2.57 -1.53 -12.23; Si -2.81 1.33 12.24; N -3.64 0.88 -12.19; N -2.62 3.05 12.19; Si 4.19 -2.24 -12.23"}, "run_times": ["relaxations with the learned potential PET-MAD, which propose the guest's sites, 3 runs (108 to 116 atoms): 93 to 177 s each on 16 vCPUs (AMD EPYC, Intel Xeon).", "r²SCAN relaxation, 21 runs (108 to 117 atoms): 95 to 1,037 s each on 8 vCPUs (AMD EPYC, Intel Xeon).", "r²SCAN single point, with a search for lower electronic states, in the DFT code, 3 runs (108 to 116 atoms): 29 to 62 s each on one H200.", "r²SCAN single point, with a search for lower electronic states, in the DFT code, 10 runs (108 to 117 atoms): 563 to 1,596 s each on 16 vCPUs (AMD EPYC 9755, Intel Xeon).", "PBEsol stresses of the perfect crystal, for its lattice, in the DFT code (1 atoms): 4 s on 16 vCPUs (AMD EPYC).", "PBEsol single point, with a search for lower electronic states, in the DFT code, 4 runs (108 to 116 atoms): 420 to 760 s each on 16 vCPUs (AMD EPYC, AMD EPYC 9755, Intel Xeon).", "PBEsol single point, with a search for lower electronic states, in the DFT code, 2 runs (108 to 116 atoms): 22 to 25 s each on one H200.", "RPBE stresses of the perfect crystal, for its lattice, in the DFT code (1 atoms): 5 s on 16 vCPUs (AMD EPYC).", "RPBE single point, with a search for lower electronic states, in the DFT code, 4 runs (108 to 116 atoms): 514 to 791 s each on 16 vCPUs (AMD EPYC, AMD EPYC 9755, Intel Xeon).", "RPBE single point, with a search for lower electronic states, in the DFT code, 2 runs (108 to 117 atoms): 30 to 31 s each on one H100.", "RPBE single point, with a search for lower electronic states, in the DFT code, 2 runs (116 atoms): 24 to 31 s each on one H200.", "r²SCAN single point, with a search for lower electronic states, in the DFT code, 2 runs (117 atoms): 40 to 66 s each on one H100.", "r²SCAN relaxation (117 atoms): 18 s on one H100.", "PBEsol single point, with a search for lower electronic states, in the DFT code, 2 runs (116 to 117 atoms): 29 to 34 s each on one H100."]}